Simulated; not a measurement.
{"formula": "C7H14Cl2O3", "space_group": "Pmn2_1", "property": "effective masses", "method": {"name": "r²SCAN+rVV10 without spin–orbit coupling or phonons, as the bare bands' conductivity masses, averaged over each edge's carriers at 300 K", "program": "The DFT code and BoltzTraP2 26.3.1", "known_error": "We have no test on crystals of molecules or on bands as narrow as its electrons', whose masses depend strongly on the functional, and whose real carriers often hop as small polarons."}, "notes": ["A carrier's mass is the harmonic mean over directions.", "The distance to the next band is the least at one k-point, among the states within 0.1 eV of the edge.", "Values are capped at 50 mₑ. A heavier mass is only rough, and the interpolation's noise can make it far too light.", "Coordinates of k are in the reciprocal axes of the conventional cell.", "The remaining notes are on the crystal's structure and ground state.", "In a crystal of molecules, the gap in r²SCAN+rVV10 was typically 35 to 45% narrower than by G₀W₀ in our tests."], "values": {"electron_mass_mₑ": 5.3, "electron_masses_by_direction_mₑ": {"along c": 2.4, "along a": 7.3, "along b": "over 50"}, "electron_density_of_states_mass_mₑ": 6.9, "effective_density_of_conduction_states_at_300_K_per_cm3": 4.5e+20, "conduction_bottom_at": "Γ", "distance_to_the_next_conduction_band_eV": 0.0, "hole_mass_mₑ": 2.1, "hole_masses_by_direction_mₑ": {"along c": 0.7, "along a": "over 50", "along b": "over 50"}, "hole_density_of_states_mass_mₑ": 7.9, "effective_density_of_valence_states_at_300_K_per_cm3": 5.6e+20, "valence_top_at": "zone-boundary point k = (0.5, 0.5, 0.5)", "distance_to_the_next_valence_band_eV": 0.0}, "structure": {"cell": {"a": 11.342, "b": 10.384, "c": 4.221}, "sites": [["C", "2a", 0, 0.0418, 0], ["C", "2a", 0, 0.5835, 0.378], ["C", "2a", 0, 0.7205, 0.2648], ["C", "4b", 0.1027, 0.3914, 0.3833], ["C", "4b", 0.2103, 0.3224, 0.2674], ["H", "2a", 0, -0.0246, 0.1976], ["H", "2a", 0, 0.1417, 0.076], ["H", "2a", 0, 0.5775, 0.639], ["H", "2a", 0, 0.7247, 0.0065], ["H", "4b", 0.0784, 0.7696, 0.3536], ["H", "4b", 0.0989, 0.3962, 0.6439], ["H", "4b", 0.2115, 0.2246, 0.3615], ["H", "4b", 0.2112, 0.3186, 0.0093], ["H", "4b", 0.2115, 0.6265, 0.8496], ["O", "2a", 0, 0.3262, 0.2759], ["O", "4b", 0.102, 0.5194, 0.2656], ["Cl", "4b", 0.1301, 0.0138, 0.7748]], "relaxed_in": "r²SCAN+rVV10", "starting_structure": "a measured one from the Crystallography Open Database"}, "ground_state": {"method": "r²SCAN+rVV10", "program": "dft", "energy_above_hull_meV_per_atom": 187, "magnetic_order": "none"}, "notes_on_the_results": {"notes": ["Electrons, whose edge lies at Γ: 2.35 mₑ along c, 7.26 along a and 460 along b, with a harmonic mean of 5.31. Their density-of-states mass, with all bands and valleys, is 6.88 mₑ. At the edge's own wavevector, the next band lies 0.11 eV higher. Among the states within 0.1 eV of the edge, that vertical distance falls to zero.", "Holes, whose edge lies at the zone-boundary point k = (0.5, 0.5, 0.5): 0.70 mₑ along c, 370 along a and 800 along b, with a harmonic mean of 2.10. Their density-of-states mass, with all bands and valleys, is 7.90 mₑ. Two bands meet at the edge, to within 5 meV.", "The remaining notes are on the crystal's structure and ground state.", "Its volume ends 8% smaller than in the measured structure from which it began. The calculation leaves out thermal and zero-point expansion."]}, "run_times": {"this_property": ["r²SCAN+rVV10 single point with band energies, 6 runs (52 atoms, 20 k-points): from 9 s (bands at 1 k-point) to 57 s (bands at 320 k-points) on 16 vCPUs, summing to 4.0 min.", "BoltzTraP2, band interpolation and Boltzmann transport (52 atoms, 4 bands, 413 irreducible k-points): 3 s on 4 vCPUs (AMD EPYC).", "Together these used 64 vCPU-minutes."]}}